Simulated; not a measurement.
{"title": "Ga(CH₃)₃(g) → Ga(CH₃)₂* + CH₃*, at the two atoms of the upper terrace's last dimer (bare Si and bare Si) on otherwise H-covered Si(001)-2×1 with rebonded SB steps", "sort": "dissociative adsorption", "process": "epitaxy on Si from the vapour, or its doping, pretreatment or contamination", "equation": "Ga(CH₃)₃(g) → Ga(CH₃)₂* + CH₃*", "surface": "H-covered Si(001)-2×1 with rebonded SB steps: a strip of the top layer, three dimers long, that repeats every eight surface spacings. The steps cross its dimer rows, and the lower terrace's first atoms are bonded to their edges. Each dangling bond bears H, except at the reacting site. The site is the two atoms of the upper terrace's last dimer (Si and Si), which are bare. What it costs to uncover a site isn't counted. In the equation, * marks a group on the surface.", "molecules": ["trimethylgallium"], "series": [{"series": "dissociative adsorption, as the reaction changes (crystal: Si; face: (001)-2×1 with rebonded SB steps; cover of the other sites: H; at the two atoms of the upper terrace's last dimer (bare Si and bare Si))", "what_changes": "the reaction", "here": "Ga(CH₃)₃(g) → Ga(CH₃)₂* + CH₃*"}, {"series": "dissociative adsorption, as the site changes (reaction: Ga(CH₃)₃(g) → Ga(CH₃)₂* + CH₃*; crystal: Si; face: (001)-2×1 with rebonded SB steps; cover of the other sites: H)", "what_changes": "the site", "here": "at the two atoms of the upper terrace's last dimer (bare Si and bare Si)"}], "method": {"slab": "The slab has 7 atomic layers, and was built at the bulk's r²SCAN+rVV10 lattice constants. Its lowest two layers are held, as is the underside's ending of H. The top's reconstruction and cover were chosen, and weren't tested against others. For this record DFT relaxed all but the 128 held atoms of the slab's 294 (Si₂₀₄H₉₀), in a periodic cell of 15.37 by 30.75 Å at 90° (4.73 nm²) that is 27.5 Å high.", "dft": "Plane-wave PAW DFT in our DFT code, with a cutoff of 510 eV (around which the plane waves fade out), the single k-point (0.25, 0.25), Gaussian smearing of 0.02 eV and a dipole correction. Each gas is one molecule in a box, at the same cutoff. Structures were converged on r²SCAN+rVV10's own forces, to 0.03 eV/Å unless a doubt says otherwise, by our optimiser, in which a learned potential only chooses the next point. Each energy is then a single point with a search for lower electronic states, magnetic ones included. The values in HSE06-D3(BJ), rev-vdW-DF2 and RPBE are such single points on r²SCAN+rVV10's structures, and not those methods' own minima or saddles. RPBE has no dispersion term, so can put a state that dispersion binds, as it does a large adsorbed molecule, far too high.", "search": "Paths were searched with the potential PET-MAD (PET-MAD-S 1.6, learned from r²SCAN without spin), with D3(BJ) added. From 2 choices of reacting atoms it relaxed 80 poses with the bonds half made, tried to climb from 10 of them to saddles, and drove the bonds from 10 other starts, and found 9 paths, repeats included. One of the lowest paths was then tried in DFT. A lower path, or another reaction altogether, may exist. Any barrier between the gas and the path's start wasn't searched for in DFT.", "clusters": "A value “on a cluster” is the slab's in HSE06-D3(BJ), plus the named method's less HSE06-D3(BJ)'s on C3H21GaSi9, which is cut from each structure around the reacting atoms, with H on its 12 cut bonds. A gas is its own cluster. Those runs are our DFT code's, all-electron and scalar-relativistic, with the functionals in x2c-TZVPPall with added diffuse functions, and with no counterpoise correction. Whatever the cluster leaves out, such as most of a molecule's binding by dispersion, stays the hybrid's. As a test of the cut, the change from r²SCAN+rVV10 to HSE06-D3(BJ) in the reaction energy differs by 0.02 eV between cluster and slab, or 1% of that value.", "zero_point_terms": "They are harmonic, from the vibrations of 19 atoms at and around the reacting bonds, with all the others held. Each is for r²SCAN+rVV10's own states, and needn't suit a method whose value is between others."}, "known_errors": ["This sort of step missed our check against measurements. Against 3 measured activation energies of hydrides' and HCl's sticking on Si(001) and Ge(001), with zero-point terms added and the lowest of our mechanisms for each, r²SCAN+rVV10 was off by 0.33 eV on average (98% of their mean size), and too low in each. On the same structures the error was 0.26 eV (77%) in HSE06-D3(BJ), 0.21 eV (62%) in rev-vdW-DF2, 0.19 eV (57%) in RPBE. An apparent activation energy of sticking is only a rough measure of the saddle's energy from the gas.", "In 94 random steps of this kind, a second search with two to four times the tries found a path more than 0.1 eV lower, or one with no barrier, in 6, where barriers averaged 1.0 eV. Six slower ones hadn't ended, and neither search can find a mechanism that wasn't among its routes.", "On our structures, mostly of non-metals, VASP's single points repeated 133 of r²SCAN+rVV10's barriers to 0.008 eV on average (1% of their mean size), and 159 reaction energies to 0.012 eV (1%). A finer k-mesh moved such values by under 0.01 eV on average (under 1%), and by 0.17 eV at most.", "Energies are electronic ones, extrapolated to no smearing, with no zero-point, thermal or entropy terms and no spin–orbit coupling. They hold for this slab and coverage, and the slab's size wasn't varied for this case."], "doubts": ["Some of these results are doubtful; see the notes after them."], "reacting_bonds": {"site_and_mechanism": "Ga(CH₃)₂ goes to a surface Si atom and CH₃ to the other", "bonds_to_form": ["Ga295–Si3", "C296–Si4"], "bonds_to_break": ["Ga295–C296"]}, "outcome": "No barrier was found along this path. DFT followed it downhill to the reacted state. It starts 0.32 eV below the reactants apart, with the gas's nearest atom 3.2 Å from one of the surface's. The gas can also stay whole, as the adsorbed complex, and the barrier from that is unknown.", "values": [{"quantity": "barrier from the path's start to its end", "definition": "No saddle was found, in r²SCAN+rVV10. The other methods didn't test that.", "eV": {"r²SCAN+rVV10": 0.0}}, {"quantity": "adsorption energy", "definition": "The energy of the adsorbed complex less that of the reactants apart. It's negative where the gas binds, before it reacts. Only places near the reacting sites were searched.", "eV": {"r²SCAN+rVV10": -0.72, "HSE06-D3(BJ)": -0.76, "rev-vdW-DF2": -0.68, "RPBE": -0.11, "ωB97M-V on a cluster": -0.68}, "agreement": "The slab's 3 methods with dispersion agree on the sign, and span 0.08 eV, or 11% of r²SCAN+rVV10's value. RPBE, without dispersion, has the same sign as r²SCAN+rVV10.", "zero_point_term_to_add_eV": {"r²SCAN+rVV10": 0.02}}, {"quantity": "reaction energy", "definition": "The energy of the path's end less that of the reactants apart. It's negative where the step releases energy. The product is the minimum in which this path ends, and may not be the lowest.", "eV": {"r²SCAN+rVV10": -2.76, "HSE06-D3(BJ)": -2.87, "rev-vdW-DF2": -2.59, "RPBE": -2.05, "ωB97M-V on a cluster": -2.87}, "agreement": "The slab's 3 methods with dispersion agree on the sign, and span 0.28 eV, or 10% of r²SCAN+rVV10's value. RPBE, without dispersion, has the same sign as r²SCAN+rVV10.", "zero_point_term_to_add_eV": {"r²SCAN+rVV10": 0.07}}], "notes": ["HSE06-D3(BJ)'s values, and those on a cluster that build on them, are less sure, since the program warned of the adsorbed complex (dispersion reference change)."], "states": {"about": "All of these are r²SCAN+rVV10's, unless a key names another method. An atom's number is its place in the cell, and a bonded neighbour is any atom within about 1.3 times the sum of the covalent radii, which at a saddle can be a mere contact. Energies count from the surface before the step, with any arriving gas far away. Bader's charges are left out where their basins were doubtful, and on a slab with covalent bonds between like atoms, where their signs can mislead. Löwdin's are on another scale, and are too positive by the electrons that their orbitals miss, as their mean shows. Atoms' moments are Hirshfeld's. A slab's gap and edges are those of the whole thin slab at its k-points, surface states and underside included, so they aren't the material's own. Those points omit Γ, so they can overstate even the slab's gap, and serve only to compare states. Where a molecule has no bound empty level, its LUMO is a state of its box. The dipole is the whole cell's, and is positive where its positive end is on top.", "in_order": [{"state": "the surface before the step", "is": "a minimum", "bonded_neighbours_Å": {"Si3": "Si4 2.25, Si27 2.40, Si31 2.41", "Si4": "Si3 2.25, Si32 2.42, Si28 2.43"}, "loewdin_charges_e": {"Si3": 0.1, "Si4": -0.06, "mean of all atoms": 0.04}, "moments_muB": {"cell": 0.0, "Si4": -0.17, "Si3": 0.15}, "gap_eV": {"r²SCAN+rVV10": 0.88, "HSE06-D3(BJ)": 1.2}, "band_edges_from_the_vacuum_eV": {"r²SCAN+rVV10": {"highest_filled": -4.82, "lowest_empty": -3.94}, "HSE06-D3(BJ)": {"highest_filled": -4.94, "lowest_empty": -3.75}}, "dipole_e_Å": 0.43}, {"state": "the arriving gas", "is": "a molecule of GaC₃H₉", "lengths_Å": {"Ga295–C296": 1.96}, "bonded_neighbours_Å": {"Ga295": "C300 1.96, C296 1.96, C304 1.96", "C296": "H298 1.09, H299 1.09, H297 1.09, Ga295 1.96"}, "loewdin_charges_e": {"Ga295": 0.96, "C296": -0.8, "mean of all atoms": 0.03}, "homo_lumo_gap_eV": {"r²SCAN+rVV10": 5.45, "HSE06-D3(BJ)": 6.18}}, {"state": "the adsorbed complex", "is": "a minimum off the path, the lowest that was found with the gas whole, which may lie at another site", "energy_eV": -0.72, "lengths_Å": {"Ga295–C296": 2.0, "Ga295–Si3": 2.61, "Ga295–Si4": 3.69}, "bonded_neighbours_Å": {"Si3": "Si4 2.30, Si27 2.44, Si31 2.45, Ga295 2.61", "Si4": "Si3 2.30, Si28 2.38, Si32 2.43", "Ga295": "C300 1.99, C304 1.99, C296 2.00, Si3 2.61", "C296": "H297 1.09, H299 1.09, H298 1.09, Ga295 2.00"}, "loewdin_charges_e": {"Si3": 0.0, "Si4": 0.25, "Ga295": 0.65, "C296": -0.76, "mean of all atoms": 0.04}, "gap_eV": {"r²SCAN+rVV10": 0.92, "HSE06-D3(BJ)": 1.3}, "dipole_e_Å": -0.04}, {"state": "the path's start", "is": "no minimum, but the point from which DFT's free relaxation began, as the potential's search placed it", "energy_eV": -0.32, "lengths_Å": {"Ga295–Si3": 4.08, "C296–Si4": 4.06, "Ga295–C296": 1.97}}, {"state": "the path's end", "is": "a minimum", "energy_eV": -2.76, "lengths_Å": {"Ga295–Si3": 2.4, "C296–Si4": 1.89, "Ga295–C296": 4.19}, "bonded_neighbours_Å": {"Si3": "Ga295 2.40, Si4 2.43, Si31 2.45, Si27 2.45", "Si4": "C296 1.89, Si3 2.43, Si28 2.45, Si32 2.47", "Ga295": "C300 1.96, C304 1.96, Si3 2.40", "C296": "H299 1.09, H298 1.09, H297 1.09, Si4 1.89"}, "loewdin_charges_e": {"Si3": -0.07, "Si4": 0.4, "Ga295": 0.68, "C296": -0.73, "mean of all atoms": 0.04}, "gap_eV": {"r²SCAN+rVV10": 1.41, "HSE06-D3(BJ)": 1.84}, "dipole_e_Å": 0.78}]}, "structures": {"about": "Positions in Å of the reacting groups and the atoms that hold them, with the vacuum along +z. The slab is periodic in its plane, so two bonded atoms may be printed a cell apart. The minima and saddles are r²SCAN+rVV10's.", "the path's start": "Si3 8.45 15.08 14.75; Si4 10.71 15.09 14.67; Si27 7.74 13.09 13.58; Si28 11.48 13.08 13.58; Si31 7.80 17.23 13.83; Si32 11.42 17.24 13.82; Ga295 9.80 14.41 18.54; C296 11.53 15.35 18.64; H297 12.33 14.85 18.09; H298 11.45 16.38 18.31; H299 11.83 15.38 19.70; C300 9.72 12.51 18.03; H301 9.89 11.92 18.93; H302 8.74 12.23 17.64; H303 10.48 12.23 17.30; C304 8.21 15.29 19.29; H305 7.66 15.82 18.51; H306 7.53 14.56 19.73; H307 8.49 16.02 20.05", "the path's end": "Si3 8.37 15.08 14.93; Si4 10.80 15.06 14.95; Si27 7.76 13.15 13.55; Si28 11.46 13.14 13.58; Si31 7.81 17.17 13.79; Si32 11.40 17.17 13.81; Ga295 7.29 14.99 17.07; C296 11.47 15.06 16.72; H297 12.56 15.06 16.71; H298 11.14 15.95 17.26; H299 11.13 14.18 17.26; C300 7.35 13.31 18.08; H301 7.35 13.49 19.16; H302 6.44 12.74 17.84; H303 8.21 12.69 17.81; C304 6.28 16.54 17.70; H305 5.78 17.06 16.87; H306 5.53 16.27 18.45; H307 6.97 17.26 18.16"}, "notes_on_the_results": {"doubts": ["In at least one state a bare dimer is flat, with opposed spins, where the clean face's are buckled. "]}, "run_times": ["relaxations with the learned potential PET-MAD and D3(BJ) (294 atoms): 118 s on 8 vCPUs (AMD EPYC).", "search for the step's paths with the learned potential PET-MAD and D3(BJ) (307 atoms): 2,234 s on 16 vCPUs (AMD EPYC).", "r²SCAN+rVV10 relaxation in our DFT code, with the learned potential PET-MAD choosing the steps, 2 runs (294 atoms): 237 to 289 s each on 16 vCPUs (AMD EPYC).", "a run of our DFT code that needed more memory, 3 runs (294 to 307 atoms): 178 to 251 s each on 16 vCPUs (AMD EPYC).", "r²SCAN+rVV10 single point in our DFT code, with a search for lower electronic states, 5 runs (294 to 307 atoms): 462 to 1,116 s each on 32 vCPUs (AMD EPYC, Intel Xeon).", "r²SCAN+rVV10 relaxation of a molecule in our DFT code, with the learned potential PET-MAD choosing the steps (13 atoms): 19 s on 8 vCPUs (AMD EPYC).", "r²SCAN+rVV10 single point of a molecule in our DFT code, with a search for lower electronic states (13 atoms): 30 s on 8 vCPUs (AMD EPYC).", "r²SCAN+rVV10 search for saddles and their ends in our DFT code, with the learned potential PET-MAD choosing the steps (307 atoms): 1,558 s on 32 vCPUs (AMD EPYC).", "r²SCAN+rVV10 relaxation in our DFT code, with the learned potential PET-MAD choosing the steps (307 atoms): 442 s on 32 vCPUs (Intel Xeon).", "rev-vdW-DF2 single point of a molecule in our DFT code, with a search for lower electronic states (13 atoms): 15 s on 8 vCPUs (AMD EPYC).", "RPBE single point of a molecule in our DFT code, with a search for lower electronic states (13 atoms): 14 s on 8 vCPUs (AMD EPYC).", "HSE06-D3(BJ) single point of a molecule in our DFT code, with a search for lower electronic states (13 atoms): 25 s on 8 vCPUs (AMD EPYC).", "rev-vdW-DF2 single point in our DFT code, with a search for lower electronic states (294 atoms): 300 s on 32 vCPUs (AMD EPYC).", "RPBE single point in our DFT code, with a search for lower electronic states (294 atoms): 329 s on 32 vCPUs (AMD EPYC).", "HSE06-D3(BJ) single point in our DFT code, with a search for lower electronic states (294 atoms): 73 s on one H200.", "rev-vdW-DF2 single points on 2 structures in our DFT code, with a search for lower electronic states (307 atoms): 800 s on 32 vCPUs (Intel Xeon).", "RPBE single points on 2 structures in our DFT code, with a search for lower electronic states (307 atoms): 1,599 s on 16 vCPUs (Intel Xeon).", "HSE06-D3(BJ) single points on 2 structures in our DFT code, with a search for lower electronic states (307 atoms): 5,259 s on 32 vCPUs (Intel Xeon).", "r²SCAN+rVV10 force constants by finite differences in our DFT code, 3 runs (294 to 307 atoms): 1,697 to 13,042 s each on 16 vCPUs (AMD EPYC, Intel Xeon).", "r²SCAN+rVV10 force constants by finite differences in our DFT code (13 atoms): 217 s on 8 vCPUs (AMD EPYC).", "single points of a molecule or a capped cluster in HSE06-D3(BJ), ωB97M-V, r²SCAN+rVV10, in a triple-zeta basis, in our DFT code, 4 runs (13 to 34 atoms): 9 to 110 s each on 8 vCPUs (AMD EPYC, Intel Xeon)."]}